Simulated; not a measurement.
{"formula": "Er3CuSiS7", "space_group": "P6_3", "property": "infrared spectrum", "method": {"name": "r²SCAN, from the harmonic vibrations at Γ and the Born charges", "program": "our DFT code", "known_error": "In our tests of r²SCAN on 200 measured infrared and Raman lines of 41 crystals, half of the frequencies were within 1.6% and nine in ten within 7%, soft ones worst, but no intensity was compared with a measurement; none of those tests used our PAW files with 4f in the core."}, "notes": ["By symmetry, the optical modes are 12E2, seen in Raman spectra alone; 11A + 11E1, seen in both Raman and infrared spectra; and 12B, seen in neither.", "Only a few kinds of bond are examined in naming a mode's motion, so it may also stretch others.", "The lines are at their harmonic, transverse frequencies. Stability away from Γ wasn't calculated. Intensities are areas, averaged over directions and for a mole of the formula as it's written. A relative one has the largest as 100, and is null where symmetry forbids the line. Brackets give the direction of the field that is absorbed. Only the main shares of the kinetic energy are given.", "The remaining notes are on the crystal's structure and ground state.", "Er is calculated as trivalent, with its 4f electrons held in the core, so their moment and levels are left out. Its PAW file is pslibrary's, regenerated with an added f projector that was set by agreement with VASP.", "r²SCAN puts Cu's and Ag's filled d levels too high, so such a compound's gap is typically 0.6 to 1.1 eV too narrow, and can close."], "caution": "Some of these results are doubtful; see the notes after them.", "structure": {"cell": {"a": 9.769, "c": 5.693}, "sites": [["Er", "6c", 0.1323, 0.358, 0], ["Cu", "2a", 0, 0, 0.4436], ["Si", "2b", "1/3", "2/3", 0.5891], ["S", "2b", "1/3", "2/3", 0.2196], ["S", "6c", 0.0982, 0.259, 0.4634], ["S", "6c", 0.1048, 0.581, 0.7393]], "relaxed_in": "r²SCAN", "starting_structure": "a calculated one from the Materials Project"}, "values": {"infrared_active_lines": 22, "strongest_line_cm-1": 260, "its_intensity_km_per_mol": 1108, "total_intensity_km_per_mol": 4893, "highest_polar_longitudinal_frequency_cm-1": 572, "lines": [{"frequency_cm-1": 46, "symmetry": "A (∥ c)", "relative_intensity": 0, "raman_active": true, "kinetic_energy": "Er 84%"}, {"frequency_cm-1": 71, "symmetry": "A (∥ c)", "relative_intensity": 3, "raman_active": true, "kinetic_energy": "Cu 80%, Er 16%"}, {"frequency_cm-1": 75, "symmetry": "E2", "relative_intensity": null, "raman_active": true, "kinetic_energy": "Er 93%"}, {"frequency_cm-1": 75, "symmetry": "E1 (⊥ c)", "relative_intensity": 0, "raman_active": true, "kinetic_energy": "Er 94%"}, {"frequency_cm-1": 82, "symmetry": "B", "relative_intensity": null, "raman_active": false, "kinetic_energy": "Er 96%"}, {"frequency_cm-1": 84, "symmetry": "E2", "relative_intensity": null, "raman_active": true, "kinetic_energy": "Er 89%"}, {"frequency_cm-1": 86, "symmetry": "B", "relative_intensity": null, "raman_active": false, "kinetic_energy": "Er 89%"}, {"frequency_cm-1": 100, "symmetry": "B", "relative_intensity": null, "raman_active": false, "kinetic_energy": "Cu 97%"}, {"frequency_cm-1": 101, "symmetry": "E2", "relative_intensity": null, "raman_active": true, "kinetic_energy": "Er 94%"}, {"frequency_cm-1": 102, "symmetry": "E1 (⊥ c)", "relative_intensity": 2, "raman_active": true, "kinetic_energy": "Er 83%"}, {"frequency_cm-1": 118, "symmetry": "E2", "relative_intensity": null, "raman_active": true, "kinetic_energy": "Cu 60%, S 33%"}, {"frequency_cm-1": 123, "symmetry": "B", "relative_intensity": null, "raman_active": false, "kinetic_energy": "Er 95%"}, {"frequency_cm-1": 129, "symmetry": "E1 (⊥ c)", "relative_intensity": 25, "raman_active": true, "kinetic_energy": "Cu 45%, Er 30%, S 24%"}, {"frequency_cm-1": 137, "symmetry": "E1 (⊥ c)", "relative_intensity": 36, "raman_active": true, "kinetic_energy": "S 58%, Si 21%"}, {"frequency_cm-1": 138, "symmetry": "A (∥ c)", "relative_intensity": 13, "raman_active": true, "kinetic_energy": "Er 80%, S 17%"}, {"frequency_cm-1": 153, "symmetry": "A (∥ c)", "relative_intensity": 0, "raman_active": true, "kinetic_energy": "S 64%, Er 24%"}, {"frequency_cm-1": 159, "symmetry": "E2", "relative_intensity": null, "raman_active": true, "kinetic_energy": "S 59%, Si 27%"}, {"frequency_cm-1": 175, "symmetry": "A (∥ c)", "relative_intensity": 61, "raman_active": true, "kinetic_energy": "S 69%, Er 24%"}, {"frequency_cm-1": 179, "symmetry": "E1 (⊥ c)", "relative_intensity": 11, "raman_active": true, "kinetic_energy": "S 90%"}, {"frequency_cm-1": 182, "symmetry": "B", "relative_intensity": null, "raman_active": false, "kinetic_energy": "S 73%, Si 16%"}, {"frequency_cm-1": 190, "symmetry": "E2", "relative_intensity": null, "raman_active": true, "kinetic_energy": "S 96%"}, {"frequency_cm-1": 206, "symmetry": "E1 (⊥ c)", "relative_intensity": 2, "raman_active": true, "kinetic_energy": "S 95%"}, {"frequency_cm-1": 212, "symmetry": "B", "relative_intensity": null, "raman_active": false, "kinetic_energy": "S 93%"}, {"frequency_cm-1": 222, "symmetry": "A (∥ c)", "relative_intensity": 2, "raman_active": true, "kinetic_energy": "S 90%"}, {"frequency_cm-1": 226, "symmetry": "E2", "relative_intensity": null, "raman_active": true, "kinetic_energy": "S 97%"}, {"frequency_cm-1": 234, "symmetry": "E1 (⊥ c)", "relative_intensity": 26, "raman_active": true, "kinetic_energy": "S 95%"}, {"frequency_cm-1": 234, "symmetry": "E2", "relative_intensity": null, "raman_active": true, "kinetic_energy": "S 95%"}, {"frequency_cm-1": 242, "symmetry": "A (∥ c)", "relative_intensity": 2, "raman_active": true, "kinetic_energy": "S 96%"}, {"frequency_cm-1": 254, "symmetry": "B", "relative_intensity": null, "raman_active": false, "kinetic_energy": "S 99%"}, {"frequency_cm-1": 260, "symmetry": "E1 (⊥ c)", "relative_intensity": 100, "raman_active": true, "kinetic_energy": "S 83%"}, {"frequency_cm-1": 264, "symmetry": "E2", "relative_intensity": null, "raman_active": true, "kinetic_energy": "S 93%"}, {"frequency_cm-1": 270, "symmetry": "B", "relative_intensity": null, "raman_active": false, "kinetic_energy": "S 95%"}, {"frequency_cm-1": 295, "symmetry": "A (∥ c)", "relative_intensity": 10, "raman_active": true, "kinetic_energy": "S 83%, Si 16%"}, {"frequency_cm-1": 296, "symmetry": "E2", "relative_intensity": null, "raman_active": true, "kinetic_energy": "S 92%"}, {"frequency_cm-1": 306, "symmetry": "E1 (⊥ c)", "relative_intensity": 3, "raman_active": true, "kinetic_energy": "S 97%"}, {"frequency_cm-1": 310, "symmetry": "B", "relative_intensity": null, "raman_active": false, "kinetic_energy": "S 88%"}, {"frequency_cm-1": 320, "symmetry": "B", "relative_intensity": null, "raman_active": false, "kinetic_energy": "S 99%", "motion": "stretches Cu–S"}, {"frequency_cm-1": 333, "symmetry": "A (∥ c)", "relative_intensity": 4, "raman_active": true, "kinetic_energy": "S 98%", "motion": "stretches Cu–S"}, {"frequency_cm-1": 341, "symmetry": "E2", "relative_intensity": null, "raman_active": true, "kinetic_energy": "S 77%, Cu 22%", "motion": "stretches Cu–S"}, {"frequency_cm-1": 346, "symmetry": "E1 (⊥ c)", "relative_intensity": 1, "raman_active": true, "kinetic_energy": "S 77%, Cu 22%", "motion": "stretches Cu–S"}, {"frequency_cm-1": 401, "symmetry": "B", "relative_intensity": null, "raman_active": false, "kinetic_energy": "S 100%"}, {"frequency_cm-1": 403, "symmetry": "A (∥ c)", "relative_intensity": 0, "raman_active": true, "kinetic_energy": "S 100%"}, {"frequency_cm-1": 505, "symmetry": "E1 (⊥ c)", "relative_intensity": 85, "raman_active": true, "kinetic_energy": "Si 60%, S 40%", "motion": "stretches Si–S"}, {"frequency_cm-1": 524, "symmetry": "E2", "relative_intensity": null, "raman_active": true, "kinetic_energy": "Si 60%, S 40%", "motion": "stretches Si–S"}, {"frequency_cm-1": 553, "symmetry": "A (∥ c)", "relative_intensity": 52, "raman_active": true, "kinetic_energy": "Si 60%, S 40%", "motion": "stretches Si–S"}, {"frequency_cm-1": 559, "symmetry": "B", "relative_intensity": null, "raman_active": false, "kinetic_energy": "Si 62%, S 38%", "motion": "stretches Si–S"}]}, "ground_state": {"method": "r²SCAN", "program": "our DFT code", "energy_above_hull_meV_per_atom": 0, "magnetic_order_without_4f_moments": "none"}, "notes_on_the_results": {"notes": ["The second strongest line, at 505 cm⁻¹, is 85% as strong as the strongest, so a small error could make them change places.", "The Born charges, as means over directions and each element's atoms, are 3.97 for Er, 0.27 for Cu, 2.95 for Si and −2.16 for S. A line's dipole needn't follow from the mean Born charges, since their principal values run from 3.20 to 4.87 for Er and from −2.73 to −1.47 for S."]}, "run_times": {"this_property": ["Our DFT code, r²SCAN DFPT Γ-point phonons, permittivity and Born charges with their ground state (24 atoms, 45 k-points, 288-point k-mesh for the field's response in a reduced basis): 8.5 min on 16 vCPUs (AMD EPYC)."]}}